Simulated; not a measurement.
{"formula": "NaLiBa2Br6", "space_group": "P2_1/c", "property": "spin–orbit splittings at the band edges", "method": {"name": "r²SCAN with spin–orbit coupling", "program": "dft", "known_error": "In our tests on 11 semiconductors with no atom heavier than tellurium, r²SCAN's split-off energies were typically 5% under the measured ones (in Carrier and Wei, arXiv:cond-mat/0403409), while its gaps are usually too narrow, and its spin splittings have had only one test against measurement (Sakano et al., arXiv:1205.3005)."}, "notes": ["The bands, and so the gap, were made self-consistent with spin–orbit coupling, with no atom moved.", "The crystal has an inversion, which with time reversal keeps every level twofold, so no band's spins are split.", "The remaining notes are on the crystal's structure and ground state.", "The gap of a halide in r²SCAN+rVV10 is typically 25 to 35% too narrow, by our tests."], "caution": "Some of these results are doubtful; see the notes after them.", "values": {"r²SCAN_gap_without_the_coupling_eV": 5.47, "r²SCAN_gap_with_the_coupling_eV": 5.32, "valence_top_at": "Γ", "conduction_bottom_at": "Γ", "valence_spin_splitting_meV": 0, "valence_spin_splitting_coefficient_α_eV_Å": 0, "conduction_spin_splitting_meV": 0, "conduction_spin_splitting_coefficient_α_eV_Å": 0}, "structure": {"cell": {"a": 7.077, "b": 8.166, "c": 12.566, "beta": 124.34}, "sites": [["Na", "2a", 0, 0, 0], ["Li", "2d", 0.5, 0, 0.5], ["Ba", "4e", 0.2898, 0.1049, 0.7503], ["Br", "4e", 0.1536, 0.0223, 0.2599], ["Br", "4e", 0.2276, 0.6791, 0.0515], ["Br", "4e", 0.3893, 0.1888, 0.0542]], "relaxed_in": "r²SCAN+rVV10", "starting_structure": "a calculated one from the Alexandria database"}, "ground_state": {"method": "r²SCAN+rVV10", "program": "dft", "energy_above_hull_meV_per_atom": 15, "magnetic_order": "none"}, "notes_on_the_results": {"notes": ["Without the coupling, the valence edge at Γ has three levels within 145 meV. With it, the second pair of levels there lies 91 meV lower than the first, and the third 263 meV lower. The closest fit to one threefold level has a split-off energy of 192 meV. That doesn't count as a value, since without the coupling another level lies only 37 meV beyond them, and may be among those pairs.", "Without the coupling, the conduction edge isn't a threefold level that lies clear of the other bands, so it gets no split-off energy."]}, "run_times": {"this_property": ["r²SCAN single point (20 atoms, 24 k-points): 21 s on 4 vCPUs (Intel Xeon).", "r²SCAN single point (20 atoms, 72 k-points): 14 s on 16 vCPUs (Intel Xeon).", "r²SCAN single point with band energies (20 atoms, 24 k-points, bands at 53 k-points): 18 s on 16 vCPUs (Intel Xeon).", "r²SCAN single point with band energies (20 atoms, 24 k-points, bands at 5 k-points): 25 s on 4 vCPUs (Intel Xeon).", "r²SCAN+SOC single point with band energies (20 atoms, 24 k-points, with a search for the band edges over many further k-points): 32 s on 16 vCPUs (Intel Xeon).", "Together these used 20 vCPU-minutes."]}}